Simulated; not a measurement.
{"formula": "Rb3Ce2NdS6", "space_group": "C2/m", "property": "Bader charges", "method": {"name": "r²SCAN+rVV10, with Bader's analysis of the density", "program": "our DFT code", "known_error": "In our tests on ten compounds of lanthanides with 4f in the core, our DFT code's charge on the lanthanide was 0.03 to 0.08 e higher than VASP's, and no other element's differed by more."}, "notes": ["A Bader charge is not an oxidation state: in a salt it's usually smaller, and in an alloy it also counts how the atoms share the space.", "Our own script averages the atoms' charges, and gives any maximum of the density on a bond between two like atoms of a non-metal or metalloid to those atoms.", "The remaining notes are on the crystal's structure and ground state.", "Nd is calculated as trivalent, with its 4f electrons held in the core, so their moment and levels are left out. Its PAW file is pslibrary's, regenerated with an added f projector that was set by agreement with VASP.", "r²SCAN leaves the 4f electron of trivalent Ce at the Fermi level, which can make an insulator a metal. A partly filled 4f shell has several states in r²SCAN, and a calculation can end in one that is up to 0.1 eV per atom above the lowest.", "Beside the open 4f shell of trivalent Ce, Eu or Yb, the gap in r²SCAN+rVV10 usually opens at the 4f levels, and was 4 to 8 times too narrow in our tests on five oxides.", "r²SCAN+rVV10 can choose the wrong magnetic order, or give one to a crystal that really has none."], "caution": "The crystal's structure or ground state is in some doubt; see the notes after the results.", "structure": {"cell": {"a": 7.318, "b": 12.675, "c": 7.993, "beta": 107.77}, "sites": [["Rb", "2a", 0, 0, 0], ["Rb", "4g", 0, 0.3333, 0], ["Ce", "4h", 0, 0.1667, 0.5], ["Nd", "2d", 0, 0.5, 0.5], ["S", "4i", 0.2344, 0, 0.6996], ["S", "8j", 0.2325, 0.3339, 0.6995]], "relaxed_in": "r²SCAN+rVV10", "starting_structure": "a calculated one from the Alexandria database"}, "values": {"mean_charges_e": {"Rb": 0.8, "Ce": 1.89, "Nd": 1.96, "S": -1.36}, "mean_basin_volumes_Å3": {"Rb": 28.1, "Ce": 20.7, "Nd": 19.5, "S": 34.6}}, "ground_state": {"method": "r²SCAN+rVV10", "program": "our DFT code", "energy_above_hull_meV_per_atom": 0, "magnetic_order_without_the_4f_moments_of_Nd": "ferromagnetic", "kind_of_order_is_decided_in_this_method": false}, "notes_on_the_results": {"notes": ["The remaining notes are on the crystal's structure and ground state.", "The magnetic order is undecided, since the lowest states are too close to rank with confidence."]}, "run_times": {"this_property": ["Our DFT code, r²SCAN+rVV10 single point with Bader charges (12 atoms, 108 k-points, spin-polarised): 27 s on 16 vCPUs (AMD EPYC)."]}}